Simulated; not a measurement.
{"formula": "V2Mn2Fe2GeSi", "space_group": "P-4m2", "property": "plasma frequency and Fermi velocity", "method": {"name": "r²SCAN", "program": "The DFT code and BoltzTraP2 26.3.1", "known_error": "In our tests on 28 metals, its plasma frequencies missed the measured ones by 13% in the median and were mostly too high, most of all in the magnets Fe and FeSn, at 1.7 and 2.6 times the measured."}, "notes": ["BoltzTraP2 interpolated the bands from 3600 irreducible k-points. The sums over the Fermi surface are at 300 K, without spin–orbit coupling. The plasma frequency is Drude's, unscreened. All electrons are taken to have one mean free path λ, which isn't calculated. Correlations that make electrons heavier are left out.", "The remaining notes are on the crystal's structure and ground state.", "r²SCAN puts the magnetic metals Cr, Fe and Co too low in energy beside many of their compounds, so one that has been made can seem unstable, most of all where that element is among its competing phases."], "caution": "Some of these results are doubtful; see the notes after them.", "structure": {"cell": {"a": 3.978, "c": 5.632}, "sites": [["V", "1a", 0, 0, 0], ["V", "1c", 0.5, 0.5, 0.5], ["Mn", "2g", 0, 0.5, 0.2538], ["Fe", "2g", 0, 0.5, 0.7457], ["Ge", "1b", 0.5, 0.5, 0], ["Si", "1d", 0, 0, 0.5]], "relaxed_in": "r²SCAN", "starting_structure": "a calculated one from the Open Quantum Materials Database"}, "values": {"plasma_frequency_eV": 0.78, "rms_fermi_velocity_1e5_m_per_s": 2.02, "resistivity_times_mean_free_path_1e-16_ohm_m2": 180, "lowest_plasma_frequency_eV": 0.77, "highest_plasma_frequency_eV": 0.8, "resistivity_times_mean_free_path_along_best_axis_1e-16_ohm_m2": 174, "resistivity_times_mean_free_path_along_worst_axis_1e-16_ohm_m2": 182}, "ground_state": {"method": "r²SCAN", "program": "dft", "energy_above_hull_meV_per_atom": 52, "magnetic_order": "none"}, "notes_on_the_results": {"notes": ["The plasma frequency is 0.77 eV in the ab plane and 0.80 along c, with a root mean square of 0.78. On their own k-mesh, these sums have 0.063 states per eV and atom at the Fermi level.", "The resistivity times λ is 182 × 10⁻¹⁶ Ω m² in the ab plane and 174 along c, with a harmonic mean of 180.", "In this method it has few carriers, whose number rests on a slight overlap of the bands, so these figures are only rough.", "The remaining notes are on the crystal's structure and ground state.", "The ground state's bands, in r²SCAN, touch or overlap only slightly, and that functional can close a real gap."]}, "run_times": {"this_property": ["r²SCAN single point with band energies, 2 runs (8 atoms, 490 k-points): 18 s (bands at 90 k-points) and 29 s (bands at 220 k-points) on 4 vCPUs (AMD EPYC).", "r²SCAN single point with band energies, 9 runs (8 atoms, 490 k-points): from 11 s (bands at 320 k-points) to 25 s (bands at 1,200 k-points) on 16 vCPUs (AMD EPYC), summing to 2.5 min.", "BoltzTraP2, band interpolation and Boltzmann transport, 4 runs (8 atoms, 6 bands): from 3 s (90 irreducible k-points) to 15 s (1,326 irreducible k-points) on 4 vCPUs (AMD EPYC), summing to 27 s.", "BoltzTraP2, band interpolation and Boltzmann transport (8 atoms, 6 bands, 3,600 irreducible k-points): 69 s on 32 vCPUs (AMD EPYC).", "Together these used 83 vCPU-minutes."]}}